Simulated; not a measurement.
{"formula": "TaFe2B", "space_group": "Cmcm", "property": "relaxed structure and formation energy", "method": {"name": "r²SCAN", "program": "dft", "known_error": "On magnetic metals in our tests, it missed measured formation enthalpies by 0.08 eV per atom and volumes by 2% on average. Its competing phases and elements may have used any of our builds. Put on one zero, their energies agreed within 0.13 meV per atom in nine of ten, but about one magnetic run in fifty ended in another state."}, "notes": ["A learned potential took the relaxation's first steps, and DFT finished it. No distortion of lower symmetry was looked for, except any that an order of spins or orbitals brings, so the crystal may be unstable against one.", "The values with spin–orbit coupling rest on a further run, with no atom moved and the spins started along c. All the others leave it out.", "The hull is built from a list of measured and predicted phases of these elements, in the same method. Most of those were relaxed by a learned potential and then loosely by DFT, which in a few left the potential's cell as it was.", "In our tests the cohesive energies of 22 transition metals missed by 0.4 eV per atom on average, and a compound carries its elements' errors in proportion.", "The states at the Fermi level are averaged over about 0.1 eV.", "The formation energy is relative to bcc Ta, ferromagnetic bcc Fe and α-rhombohedral B.", "Our list of phases has no other structure of this formula, so none was compared.", "r²SCAN puts the magnetic metals Cr, Fe and Co too low in energy beside many of their compounds, so one that has been made can seem unstable, most of all where that element is among its competing phases. In our tests, the formation energies of CoSb, Co₂P, Zr₂Co, HfCo₂, FeGe, FeSi and Cr₃Si lay about 0.1 to 0.2 eV per atom above measured ones, but those of Pt's alloys with Cr or Fe (CrPt₃, FePt, FePt₃ and Fe₃Pt) lay about as far below.", "r²SCAN can give a metal moments that are too large, or that the real one lacks, and can choose the wrong order."], "caution": "Some of these results are doubtful; see the notes after them.", "structure": {"cell": {"a": 3.074, "b": 8.764, "c": 6.569}, "sites": [["Ta", "4c", 0, 0.0544, 0.25], ["Fe", "8f", 0, 0.3487, 0.0537], ["B", "4c", 0, 0.7699, 0.25]], "relaxed_in": "r²SCAN", "before_relaxation": {"source": "a calculated one from the Alexandria database", "space_group": "Cmcm", "cell": {"a": 3.121, "b": 8.695, "c": 6.52}, "sites": [["Ta", "4c", 0, 0.0554, 0.25], ["Fe", "8f", 0, 0.3508, 0.0565], ["B", "4c", 0, 0.7682, 0.25]]}}, "values": {"formation_energy_eV_per_atom": -0.358, "energy_above_hull_meV_per_atom": 89, "cohesive_energy_eV_per_atom": 6.23, "band_gap_eV": 0.0, "states_at_fermi_level_per_eV_per_atom": 0.55, "unenhanced_sommerfeld_coefficient_mJ_per_K2_per_mol_of_atoms": 1.29, "density_g_per_cm3": 11.39, "volume_Å3_per_atom": 11.06, "magnetic_order": "antiferromagnetic", "kind_of_order_is_decided_in_this_method": true, "net_moment_μB_per_formula_unit": 0.0, "formation_energy_with_spin_orbit_eV_per_atom": -0.36, "band_gap_with_spin_orbit_eV": 0.0, "states_at_fermi_level_with_spin_orbit_per_eV_per_atom": 0.55, "dimensions_of_bonding": 3, "is_polar": false, "nearest_neighbours_Å": {"Fe–B": 2.12, "Ta–B": 2.44}, "neighbours": {"Ta": "3 B (2 at 2.44 and 1 at 2.49 Å), 10 Fe (4 at 2.66, 4 at 2.70 and 2 at 2.88 Å) and 4 Ta (2 at 3.07 and 2 at 3.42 Å)", "Fe": "3 B (2 at 2.12 and 1 at 2.25 Å), 4 Fe (2 at 2.42, 1 at 2.58 and 1 at 2.74 Å) and 5 Ta (2 at 2.66, 2 at 2.70 and 1 at 2.88 Å)", "B": "6 Fe (4 at 2.12 and 2 at 2.25 Å) and 3 Ta (2 at 2.44 and 1 at 2.49 Å)"}, "lowest_mixture_of_other_formulas": [{"formula": "Ta2FeB2", "space_group": "P4/mbm", "share_of_atoms": 0.625, "formation_energy_eV_per_atom": -0.717}, {"formula": "Fe", "share_of_atoms": 0.375}], "energy_above_that_mixture_meV_per_atom": 89}, "notes_on_the_results": {"notes": ["The relaxed crystal is itself among the listed phases, one from Alexandria.", "Against the structure on which the magnetic orders were first compared, the lowest one's relaxation strains the crystal by up to 1.4% and shifts atoms by up to 0.06 Å."]}, "run_times": {"relaxation_and_ground_state": ["The learned potential PET-OMat, first guess at the structure, which DFT may not use (8 atoms): 8 s on 4 vCPUs (AMD EPYC).", "r²SCAN single point, 10 runs (8 atoms): from 9 s (120 k-points, spin-polarised) to 34 s (540 k-points, spin-polarised, light settings) on 4 vCPUs (AMD EPYC), summing to 3.1 min.", "r²SCAN single point, 14 runs (spin-polarised): from 7 s (8 atoms, 432 k-points, light settings) to 19 s (32 atoms, 144 k-points, light settings) on 16 vCPUs (AMD EPYC), summing to 2.8 min.", "r²SCAN relaxation, 5 runs (spin-polarised): from 13 s (8 atoms, 432 k-points, 7 steps) to 29 s (16 atoms, 210 k-points, 8 steps) on 16 vCPUs (AMD EPYC), summing to 99 s.", "r²SCAN single point with band energies (16 atoms, 480 k-points, bands at 212 k-points, spin-polarised): 35 s on 16 vCPUs (AMD EPYC).", "r²SCAN single point with density of states (16 atoms, 180 k-points, 1,440-point k-mesh for the density of states, spin-polarised): 20 s on 16 vCPUs (AMD EPYC).", "r²SCAN+SOC single point with density of states (16 atoms, 180 k-points, 1,440-point k-mesh for the density of states): 96 s on 16 vCPUs (AMD EPYC).", "Together these used 2.1 vCPU-hours."]}}